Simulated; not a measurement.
{"formula": "Sc0.5Y0.5B12", "space_group": "Fm-3m", "property": "random alloy", "of": {"alloy": "Sc1-xYxB12", "x": 0.5}, "method": {"name": "r²SCAN on a special quasirandom cell of 104 atoms, at 0 K and without the entropy of mixing", "program": "The DFT code, and icet 4.0 for the arrangement", "known_error": "We have no test on such alloys, and in our tests on eight alloys of two metals, the mixing energy missed the measured or fitted one by 17 meV per atom on average, and by 48 in Cu–Au."}, "notes": ["In our tests two codes' mixing energies differed by up to 1.3 meV per atom, which here would be 0.07 eV in the interaction parameter.", "Neither end member was found to have moments, and the cell was calculated without spin.", "The cell holds only 4 Sc atoms, so it is a rough stand-in for a random alloy.", "The distances are means over each shared site's 24 nearest atoms."], "structure": {"cell": {"a": 7.445}, "sites": [[{"Sc": 0.5, "Y": 0.5}, "4a", 0, 0, 0], ["B", "48i", 0.5, 0.1691, 0.1691]], "relaxed_in": "r²SCAN", "starting_structure": "one between the relaxed ScB12 and YB12, both begun in the structure of ScB12, which is a measured one from the Crystallography Open Database"}, "values": {"mixing_energy_meV_per_atom": 0.9, "interaction_parameter_eV_per_shared_site": 0.048, "formation_energy_eV_per_atom": -0.245, "density_g_per_cm3": 3.17, "volume_Å3_per_atom": 7.94, "volume_above_vegards_law_percent": 0.0, "mean_nearest_neighbour_distances_Å": {"Sc–B": 2.76, "Y–B": 2.77}}, "ground_state": {"method": "r²SCAN", "program": "dft", "energy_above_hull_meV_per_atom": 1}, "notes_on_the_results": {"notes": ["By a learned potential, ScB12 would distort in this structure and gain 14 meV per atom. Its energy and volume leave that out, while the alloy's cell was free to distort, so the mixing energy may be too low, and the departure from Vegard's law may be the distortion's.", "The mixing energy takes the end members on the cell's own k-points, and would be 2.1 meV per atom with them on their usual meshes. In our tests on small cells of metals, the k-points left errors of up to 4 meV per atom in the mixing energy.", "The structure is the supercell's average, in ScB12's symmetry, and the atoms lie up to 0.02 Å from its sites. A learned potential took the relaxation's first steps, and DFT finished it.", "The formation energy is relative to hcp Sc (ferromagnetic in r²SCAN, unlike the real metal; the moments lower that metal by about 40 meV per Sc atom), hcp Y (ferromagnetic in r²SCAN, unlike the real metal; the moments lower that metal by about 40 meV per Y atom) and α-rhombohedral B."]}, "run_times": {"this_property": ["r²SCAN single point, 4 runs (13 atoms): from 6 s (1,024 k-points) to 13 s (5×5×5 k-mesh, spin-polarised) on 4 vCPUs (Intel Xeon), summing to 39 s.", "r²SCAN relaxation (13 atoms, 7×7×7 k-mesh, 4 steps): 11 s on 4 vCPUs (Intel Xeon).", "r²SCAN single point with band energies (13 atoms, 432 k-points, bands at 83 k-points): 14 s on 4 vCPUs (Intel Xeon).", "The learned potential PET-MAD, first guess at the structure, which DFT may not use (13 atoms): 10 s on 4 vCPUs (AMD EPYC).", "r²SCAN single point, 6 runs (13 atoms): from 6 s (7×7×7 k-mesh, light settings) to 11 s (10×10×10 k-mesh) on 4 vCPUs (Intel Xeon), summing to 55 s.", "r²SCAN single point (104 atoms, 5×5×5 k-mesh): 3.5 min on 16 vCPUs (Intel Xeon).", "r²SCAN relaxation (13 atoms, 7×7×7 k-mesh, 5 steps): 14 s on 4 vCPUs (Intel Xeon).", "r²SCAN relaxation (104 atoms, 60 k-points, 6 steps): 4.3 min on 16 vCPUs (Intel Xeon).", "r²SCAN single point with band energies (13 atoms, 432 k-points, bands at 83 k-points): 13 s on 4 vCPUs (Intel Xeon).", "The learned potential PET-MAD, relaxations of the shaken end members, with the choice of their supercell (104 atoms): 2.2 min on 4 vCPUs (AMD EPYC).", "icet and the learned potential PET-MAD, search for a special quasirandom structure, and its relaxation to start DFT from (104 atoms): 68 s on 4 vCPUs (AMD EPYC).", "Together these used 2.5 vCPU-hours.", "Its runs, timed or not, include those on its pure end members."]}}